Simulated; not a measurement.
{"formula": "Nb2Pd3Se8", "space_group": "Pbam", "property": "point defect", "of": {"defect": "Cr on Nb's site"}, "method": {"name": "r²SCAN supercell at one k-point, searched from several starting structures in PBEsol, corrected for its size, and set against HSE06's band edges", "program": "VASP 6.6.1, with our DFT code for the band edges and the permittivity, and pydefect 0.10.1 for the correction", "known_error": "Twenty-nine levels of Ti to Cu, nearly all in tetrahedral semiconductors, were 0.2 eV from measured ones on average, but both in gaps of over 3.5 eV were 0.8 too high; formation energies were 0.5 eV off for Schottky and Frenkel pairs, nearly all in halides, and a like calculation of neutral oxygen vacancies was 0.8 eV off."}, "notes": ["Charges from +1 to −1 were calculated, in a supercell of 78 atoms whose images lie 10.8 Å apart. There, at one mean-value k-point, away from Γ, VASP relaxed 15 defect structures with PBEsol, and then, with r²SCAN, the best at each charge that the defect held. A relaxation stops, often at its first step in the second functional, once it is predicted to gain under 4 meV more in the first or 8 meV in the second, and that gain is counted. One that runs out of steps may have up to 50 meV left. The size correction (after Kumagai and Oba) uses a static permittivity of 12.9 to 19.2 by axis.", "Where Cr has a partly filled d or f shell, its levels are less sure, since r²SCAN misplaces such a shell. This method has missed carriers that trap themselves on low-spin Co in its oxides, so it may miss one on Pd here, and a level near a band edge may in truth be deeper.", "Only the nearest neighbours are listed, so longer bonds may be left out."], "caution": "Some of these results are doubtful; see the notes after them.", "values": {"host_band_gap_eV": 1.01, "stable_charges": [0, -1], "transition_levels": [{"charges": "0/-1", "above_valence_band_eV": 0.85, "below_conduction_band_eV": 0.15}], "formation_energy_with_fermi_level_at_valence_band_top_eV": {"+1": 0.98, "0": 0.86, "-1": 1.71}, "formation_energy_with_fermi_level_in_mid_gap_eV": 0.86, "growth_for_these_energies": {"favours_the_defect": "most", "chemical_potentials_from_elements_at_0_K_eV": {"Cr": -1.79, "Nb": -3.06}, "in_equilibrium_with": ["solid PdSe from the Materials Project", "solid Cr₂Se₃ from the Materials Project", "solid PdSe₂ from the Materials Project"]}, "unpaired_electrons": {"0": 1, "-1": 2}}, "structure": {"cell": {"a": 11.029, "b": 15.384, "c": 3.592}, "sites": [["Pd", "2a", 0, 0, 0], ["Pd", "4g", 0.1398, 0.2776, 0], ["Nb", "4h", 0.2, 0.8776, 0.5], ["Se", "4g", 0.0316, 0.8427, 0], ["Se", "4g", 0.2227, 0.0011, 0], ["Se", "4h", 0.0672, 0.3756, 0.5], ["Se", "4h", 0.2341, 0.7131, 0.5]], "relaxed_in": "r²SCAN", "starting_structure": "a calculated one from the Materials Project"}, "ground_state": {"method": "r²SCAN", "program": "our DFT code", "energy_above_hull_meV_per_atom": 0, "magnetic_order": "none"}, "notes_on_the_results": {"notes": ["Aligned by the mean electrostatic potential, HSE06's valence-band top lies 0.25 eV below r²SCAN's, and its conduction-band bottom 0.05 eV above r²SCAN's, whose gap is 0.70 eV with the supercell's settings. Unless it is said below, a deep level stays put while those edges move, so its depth changes by that edge's shift.", "No positive state was found to be stable in the gap (though the crossing (+1/0) lies only 0.12 eV inside the valence band). At a charge of −1 the electron has a wide orbital made of the band's own states, so that electron's energy is counted from the conduction-band bottom, and moves with it from r²SCAN to HSE06.", "At a charge of 0, with one unpaired electron and 65% of the atoms' spin on one Cr, it has 6 Se at 2.44 to 2.56 Å and 2 Pd at 2.89 Å, where Nb had 6 Se at 2.56 to 2.64 Å and 2 Pd at 2.95 Å. At a charge of −1, with two unpaired electrons and 77% of the atoms' spin on one Cr, it has 6 Se at 2.47 to 2.56 Å and 2 Pd at 2.91 Å, where Nb had 6 Se at 2.56 to 2.64 Å and 2 Pd at 2.95 Å.", "The following capture's numbers are only for information, and aren't settled, since a carrier has a wide orbital, which so small a cell confines. At a charge of −1 the defect can capture a hole from the valence-band top, which frees 0.85 eV. The atoms then move, by 1.3 amu^½ Å in mass-weighted distance, and give 0.04 eV to phonons, so the emission peaks at 0.81 eV. They relax too little within the cell for the phonons' energy to be told from noise, but by a classical estimate the band is 0.11 eV wide at half its height at 300 K. As it came, that energy is 22 meV, for a Huang–Rhys factor of 2.0, which is only for information. The two states' parabolas cross 3.7 eV up, which is the classical barrier to capture without light. Any error in HSE06's gap passes into these energies.", "The remaining notes are on the crystal's structure and ground state.", "At its size, the gap in r²SCAN is typically 20 to 40% too narrow, by our tests, and can be under half the real one."]}, "run_times": {"this_property": ["Our DFT code, r²SCAN single point (26 atoms, 20 k-points): 37 s on 4 vCPUs (Intel Xeon).", "Our DFT code, HSE06 single point with band energies (26 atoms, 24 k-points, bands at 4 k-points): 7.4 min on 32 vCPUs (Intel Xeon).", "Our DFT code, HSE06 single point (26 atoms, 24 k-points): 7.0 min on 32 vCPUs (Intel Xeon).", "Our DFT code, r²SCAN single point with band energies (26 atoms, 32 k-points, bands at 4 k-points): 84 s on 4 vCPUs (Intel Xeon).", "Our DFT code, r²SCAN DFPT Γ-point phonons, permittivity and Born charges with their ground state (26 atoms, 72 k-points, further k-points of its own for the field's response): 11 min on 16 vCPUs (Intel Xeon).", "pydefect, finite-size charge corrections, 15 runs: 2 to 3 s each on 4 vCPUs, summing to 32 s.", "Its runs, timed or not, include those on the perfect crystal, and any on an element, but not those behind its hull of competing phases."]}}